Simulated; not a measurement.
{"formula": "Cs2Zr7CI18", "space_group": "R-3", "property": "band gap", "method": {"name": "HSE06, without phonons or spin–orbit coupling, but for the values that name the coupling", "program": "dft", "known_error": "In our tests on 27 semiconductors to which it gave under 1 eV, HSE06 missed the measured gap by 0.2 eV on average."}, "notes": ["The change that spin–orbit coupling makes to the gap is from HSE06 made self-consistent with it.", "Coordinates of k are in the reciprocal axes of the conventional cell."], "caution": "The crystal's structure or ground state is in some doubt; see the notes after the results.", "values": {"band_gap_eV": 0.32, "gap_type": "indirect", "valence_top_at": "zone-boundary point k = (0, 0, 1.5)", "conduction_bottom_at": "zone-boundary point k = (0.5, 0, 0.5)", "least_direct_gap_eV": 0.42, "least_direct_gap_at": "zone-boundary point k = (0, 0, 1.5)", "band_gap_with_spin_orbit_eV": 0.33, "least_direct_gap_with_spin_orbit_eV": 0.42}, "structure": {"cell": {"a": 10.76, "c": 29.416}, "sites": [["Cs", "6c", 0, 0, 0.2766], ["Zr", "3a", 0, 0, 0], ["Zr", "18f", 0.0423, 0.1908, 0.5444], ["C", "3b", 0, 0, 0.5], ["I", "18f", 0.0373, 0.235, 0.9438], ["I", "18f", 0.045, 0.2431, 0.1671], ["I", "18f", 0.0522, 0.2374, 0.3882]], "relaxed_in": "r²SCAN+rVV10", "starting_structure": "a calculated one from the Materials Project"}, "ground_state": {"method": "r²SCAN+rVV10", "program": "dft", "energy_above_hull_meV_per_atom": 0, "band_gap_eV": 0.1, "band_gap_with_spin_orbit_eV": 0.1, "magnetic_order": "none"}, "notes_on_the_results": {"notes": ["The coupling changes the ground state's gap by at most a third, and on average narrows its direct gaps by under a third of the least one, so the bands are taken not to be inverted by it.", "The remaining notes are on the crystal's structure and ground state.", "The ground state's band edges weren't searched for again with spin–orbit coupling, so its gap with that may be too wide."]}, "run_times": {"this_property": ["HSE06 single point with band energies, 4 runs (28 atoms): from 46 s (9 k-points, bands at 3 k-points) to 84 s (16 k-points, bands at 3 k-points) on 32 vCPUs (AMD EPYC), summing to 4.4 min.", "HSE06+SOC single point with band energies, 2 runs (28 atoms, 16 k-points): 43 min (bands at 2 k-points) and 49 min (bands at 3 k-points) on 8 vCPUs (Intel Xeon).", "Together these used 15 vCPU-hours."]}}